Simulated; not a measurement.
{"formula": "ZnV2O6", "space_group": "C2/m", "property": "point defect", "of": {"defect": "Ni on Zn's site"}, "method": {"name": "r²SCAN supercell at one k-point, searched from several starting structures in PBEsol, relaxed in VASP, given its energies by single points in our DFT code, corrected for its size, and set against HSE06's band edges", "program": "VASP 6.6.1 for the supercells' structures, with our DFT code for their energies, our DFT code for the band edges and the permittivity, our DFT code for the search for higher spins, and pydefect 0.10.1 for the correction", "known_error": "Twenty-nine levels of Ti to Cu, nearly all in tetrahedral semiconductors, were 0.2 eV from measured ones on average, but both in gaps of over 3.5 eV were 0.8 too high; formation energies were 0.5 eV off for Schottky and Frenkel pairs, nearly all in halides, and a like calculation of neutral oxygen vacancies was 0.8 eV off. All those tests but the oxygen vacancies' had VASP's energies for the supercells, and not our DFT code's. For those energies the cells weren't relaxed again in our DFT code, which would usually change the energies only slightly. A capture's relaxation and emission peak are more sensitive to that."}, "notes": ["Charges from +2 to −2 were calculated, in a supercell of 72 atoms whose images lie 9.6 Å apart. There, at one mean-value k-point, away from Γ, VASP relaxed 23 defect structures with PBEsol, and then, with r²SCAN, the best at each charge that the defect held. A relaxation stops, often at its first step in the second functional, once it is predicted to gain under 4 meV more in the first or 8 meV in the second, and that gain is counted. One that runs out of steps may have up to 50 meV left. The size correction (after Kumagai and Oba) uses a static permittivity of 10 to 27 by axis.", "Where Ni has a partly filled d or f shell, its levels are less sure, since r²SCAN misplaces such a shell.", "The remaining notes are on the crystal's structure and ground state.", "A measured crystal that otherwise matches it is reported with a distortion to a lower symmetry, which the calculated one lacks.", "In our tests on thirteen oxides of pentavalent V, the gap in r²SCAN was from 13% narrower than the measured one to 30% wider, and more often wider."], "values": {"host_band_gap_eV": 3.82, "stable_charges": null, "transition_levels": [{"charges": "+2/+1", "above_valence_band_eV": null, "below_conduction_band_eV": null}, {"charges": "+1/0", "above_valence_band_eV": 1.12, "below_conduction_band_eV": 2.7}, {"charges": "0/-1", "above_valence_band_eV": 3.33, "below_conduction_band_eV": 0.48}], "formation_energy_with_fermi_level_at_valence_band_top_eV": {"+2": null, "+1": -1.0, "0": 0.12, "-1": 3.45}, "formation_energy_with_fermi_level_in_mid_gap_eV": 0.12, "growth_for_these_energies": {"favours_the_defect": "most", "chemical_potentials_from_elements_at_0_K_eV": {"Ni": -1.75, "Zn": -2.57}, "in_equilibrium_with": ["the phases into which the crystal would decompose, in its place", "solid NiV₂O₆ from the Materials Project"]}, "unpaired_electrons": {"+2": 0, "+1": 1, "0": 2, "-1": 1}, "capture_of_a_carrier": {"charge_before": 1, "captures": "electron", "zero_phonon_line_eV": 2.7, "relaxation_energy_eV": 0.75, "mean_phonon_energy_meV": 75, "huang_rhys_factor": null, "classical_barrier_to_nonradiative_capture_eV": null, "emission_peak_if_radiative_eV": 1.95, "emission_width_at_300_K_eV": 0.59}}, "structure": {"cell": {"a": 9.265, "b": 3.477, "c": 6.633, "beta": 110.34}, "sites": [["Zn", "2a", 0, 0, 0], ["V", "4i", 0.1958, 0, 0.6607], ["O", "4i", 0.0379, 0, 0.7276], ["O", "4i", 0.3059, 0, 0.4325], ["O", "4i", 0.3458, 0, 0.8888]], "relaxed_in": "r²SCAN", "starting_structure": "a measured one from the Crystallography Open Database"}, "ground_state": {"method": "r²SCAN", "program": "our DFT code", "energy_above_hull_meV_per_atom": 4, "magnetic_order": "none"}, "notes_on_the_results": {"notes": ["Aligned by the mean electrostatic potential, HSE06's valence-band top lies 0.71 eV below r²SCAN's, and its conduction-band bottom 0.53 eV above r²SCAN's, whose gap is 2.58 eV with the supercell's settings. Unless it is said below, a deep level stays put while those edges move, so its depth changes by that edge's shift.", "The formation energies and levels are from single points in our DFT code with r²SCAN, at the same k-point, on the structures that VASP relaxed: the perfect cell's and the defect's at charges of +2, +1, 0, −1 and −2. The elements' energies are our DFT code's too, as the chemical potentials are. The structures, the spins, the orbitals that decide which states count and the relaxation that follows a capture are VASP's. So are r²SCAN's own gap and band edges above, and the energy by which the perfect crystal traps a carrier, which therefore compares only roughly with the energies here.", "At a charge of 0, with two unpaired electrons and 82% of the atoms' spin on one Ni, it has 6 O at 1.95 to 2.11 Å, where Zn had 6 O at 1.96 to 2.21 Å. At a charge of −1, with one unpaired electron and 57% of the atoms' spin on one Ni, it has 6 O at 1.91 to 2.16 Å, where Zn had 6 O at 1.96 to 2.21 Å. At a charge of +1, with one unpaired electron and 66% of the atoms' spin on one Ni, it has 6 O at 1.85 to 2.01 Å, where Zn had 6 O at 1.96 to 2.21 Å. At a charge of +2, it has 6 O at 1.88 Å, where Zn had 6 O at 1.96 to 2.21 Å.", "These energies put the crystal 5 meV per atom above its competing phases of other formulas, which is within the functional's error, so it is taken as level with them, which narrows the chemical potentials' range or fixes them.", "Where a closed shell's last filled and first empty orbitals lay close in energy and were at least partly localised, our DFT code relaxed it in r²SCAN both without spin and as a triplet. For the charge of −2, where they lay 0.06 eV apart, the triplet puts an electron into the conduction band, and so isn't counted as a state of the defect; its total energy is 0.72 eV lower than the closed shell's. With the true, wider gap the defect might hold such a triplet, so the spin at −2 is unsure in r²SCAN. No state with opposed spins and no net moment was sought.", "For the charge of −2 the higher spin is passed over only for how its spread carriers are counted. With the true, wider gap the defect might hold them otherwise than in r²SCAN, and that spin might then be the lower. So the energy at a charge of −2 turns on that, and isn't settled. That leaves the list of stable charges unsettled.", "At a charge of +1 the defect can capture an electron from the conduction-band bottom, which frees 2.70 eV. The atoms then move, by 4.5 amu^½ Å in mass-weighted distance, and give 0.75 eV to phonons, so the emission peaks at 1.95 eV. Of that relaxation, 0.24 eV is the correction for the cell's size, mostly for the ions' polarisation beyond it. The motion and its forces are only those within the cell. By the forces that set off that motion, the phonons' mean energy is 75 meV. That makes the band 0.56 eV wide at half its height in the cold, and 0.59 eV at 300 K. The classical barrier to capture and the Huang–Rhys factor are too sensitive to the small forces that were left on the initial structure to be given. Any error in HSE06's gap passes into these energies. Stiff modes rule the phonons' mean energy, and far softer ones the atoms' motion, so a Huang–Rhys factor made from that energy couldn't be trusted. This isn't the light of a transition within Ni's own d or f shells, which wasn't calculated. The electron is taken from its band's edge, though by this method it first traps itself in this crystal, by 0.42 eV, which would lower the zero-phonon line by as much. In our tests in GaN, this method's emission peaks were 0.15 to 0.9 eV too low.", "This method gives each carrier all of its band edge's move from r²SCAN to HSE06, or none of it, though a carrier may really take a part. Carriers that several atoms near the defect share are given none, which may leave the calculated state too low at a charge of +2 and +1. So the energy at a charge of +2 turns on that, and isn't settled. That leaves the list of stable charges and the level (+2/+1) unsettled.", "These numbers aren't settled, and are only for information. The charges that came out stable are +2, +1, 0 and −1. With the Fermi level at the valence-band top, the formation energy came out at −1.49 eV at a charge of +2 and 7.64 eV at −2. Counted from the valence-band top, the runs put the level (+2/+1) at 0.49 eV.", "O₂ is taken as no richer than at 1000 K and 1 bar, and all else is at 0 K. With the Fermi level less than 1.00 eV above the valence-band top, or less than 0.36 eV below the conduction-band bottom, its energy is below zero, so it would form until it had pushed the Fermi level back.", "The level (0/−1) lies inside r²SCAN's own conduction band, and would leave the gap if it moved with that edge to HSE06's. By this method, the last electron at a charge of −1 is bound hardly more deeply, if at all, than one that traps itself in the perfect crystal, which gains 0.42 eV with its self-interaction avoided. So it may belong or pass to the host, and that charge may not be stable. An electron that might trap itself beside it wasn't sought. Only the nearest neighbours are listed, so longer bonds may be left out. In such a compound of V, HSE06's gap may be too wide as well as too narrow, and the levels' depths err with it. The edges' error also passes into the formation energies of charged states, and of those with a shallow or localised carrier.", "The remaining notes are on the crystal's structure and ground state.", "The crystal's relaxation began in space group C2 with 9 atoms in the primitive cell, and ended within 0.03 Å of the higher symmetry of space group C2/m."]}, "run_times": {"this_property": ["Our DFT code, r²SCAN single point, 7 runs: from 6 s (9 atoms, 108 k-points) to 1.9 min (72 atoms, 1 k-point, spin-polarised, charged cell) on 4 vCPUs, summing to 6.8 min.", "Our DFT code, HSE06 single point with band energies (9 atoms, 108 k-points, bands at 5 k-points): 45 s on 16 vCPUs (AMD EPYC).", "Our DFT code, r²SCAN single point with band energies (9 atoms, 240 k-points, bands at 4 k-points): 20 s on 4 vCPUs (Intel Xeon).", "Our DFT code, r²SCAN DFPT Γ-point phonons, permittivity and Born charges with their ground state (9 atoms, 144 k-points, further k-points of its own for the field's response): 17 s on 16 vCPUs (AMD EPYC).", "pydefect, finite-size charge corrections, 27 runs: 2 to 4 s each on 4 vCPUs, summing to 67 s.", "Our DFT code, r²SCAN relaxation of a supercell's atoms, to compare its spins, 2 runs (72 atoms, 1 k-point): 64 s (3 steps) and 4.2 min (spin-polarised, 7 steps) on 4 vCPUs (Intel Xeon).", "Its runs, timed or not, include those on the perfect crystal, and any on an element, but not those behind its hull of competing phases."]}}